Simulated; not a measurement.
{"formula": "CoGa2", "space_group": "Cmcm", "property": "Bader charges", "method": {"name": "r²SCAN, with Bader's analysis of the density", "program": "our DFT code", "known_error": "In our tests on over 100 crystals, our DFT code's and VASP's mean charges of an element differed by 0.01 e in the median, and by about 0.3 e at most, in perchlorates, where our DFT code's match a calculation with all the electrons."}, "notes": ["Sites are numbered by element in the order of the structure's list, and are given only where an element's atoms differ by 0.05 e or more.", "A Bader charge is not an oxidation state: in a salt it's usually smaller, and in an alloy it also counts how the atoms share the space.", "Our own script averages the atoms' charges, and gives any maximum of the density on a bond between two like atoms of a non-metal or metalloid to those atoms.", "Electrons between the atoms, as in an electride, count as an atom's unless the density has a maximum there.", "The remaining notes are on the crystal's structure and ground state.", "r²SCAN puts the magnetic metals Cr, Fe and Co too low in energy beside many of their compounds, so one that has been made can seem unstable, most of all where that element is among its competing phases."], "caution": "The crystal's structure or ground state is in some doubt; see the notes after the results.", "structure": {"cell": {"a": 3.717, "b": 12.632, "c": 10.367}, "sites": [["Co", "4c", 0, 0.1417, 0.25], ["Co", "8f", 0, 0.3547, 0.1306], ["Ga", "4c", 0, 0.7572, 0.25], ["Ga", "4c", 0, 0.9541, 0.25], ["Ga", "8f", 0, 0.179, 0.0189], ["Ga", "8f", 0, 0.4444, 0.6071]], "relaxed_in": "r²SCAN", "starting_structure": "a guess, made by putting other elements into another crystal's structure, and relaxing or resizing it with learned potentials"}, "values": {"mean_charges_e": {"Co": -0.43, "Ga": 0.22}, "charges_of_unlike_sites_e": {"Co1": -0.53, "Co2": -0.38, "Ga1": 0.27, "Ga2": 0.2, "Ga3": 0.17, "Ga4": 0.24}, "mean_basin_volumes_Å3": {"Co": 13.0, "Ga": 13.8}}, "ground_state": {"method": "r²SCAN", "program": "our DFT code", "energy_above_hull_meV_per_atom": 68, "magnetic_order": "antiferromagnetic"}, "notes_on_the_results": {"notes": ["The remaining notes are on the crystal's structure and ground state.", "The crystal lies 68 meV per atom above another structure of this formula, one built by analogy with a form of CoZnGa, in space group P4/mmm.", "DFT often gives a metal weak moments that the real one lacks, so this one's may not be real."]}, "run_times": {"this_property": ["Our DFT code, r²SCAN single point with Bader charges (18 atoms, 432 k-points, spin-polarised): 5.0 min on 16 vCPUs (Intel Xeon)."]}}